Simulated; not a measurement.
{"formula": "Ni3Al2", "space_group": "P4/mmm", "property": "optical response and colour of a metal", "method": {"name": "r²SCAN", "program": "dft", "known_error": "In our tests on 21 metals, its reflectance near 633 nm missed the measured one by 4 percentage points in the median, but by 19 to 28 in copper, TiN and AuAl₂, and in an earlier test by 38 in VN."}, "notes": ["The spectrum is that of independent particles, without local fields or spin–orbit coupling. The free electrons' damping isn't calculated, but taken as 0.1 eV. The transitions between bands are smeared by 0.1 eV, and their lifetimes, which would smooth peaks and dips, are left out.", "A reflectance is a flat surface's at normal incidence, and the colour is that of its mirror reflection in daylight. They and ε are means over polarisations. The film is free-standing and has that mean ε, and the sunlight is AM1.5G. The sphere is far smaller than the wavelength, and a value for a range is a mean over photon energy.", "These are the figures of the magnetic order that is given, and can change much with that order. The plasma energy and colour can be far off if the moments are false.", "The lowest plasmon is taken as the first energy at which ε₁ rises through zero with an ε₂ under 2, or under 5 if that zero is sharp. The strongest peak of energy loss can lie far higher. Over 8 eV ε₁ often grazes zero, so the plasmon can be many eV wide, and another zero could have counted. Its energy hasn't been tested against measurement.", "The remaining notes are on the crystal's structure and ground state.", "r²SCAN can give a metal moments that are too large, or that the real one lacks, and can choose the wrong order."], "caution": "The crystal's structure or ground state is in some doubt; see the notes after the results.", "values": {"unscreened_plasma_energy_of_free_electrons_eV": 4.95, "least_unscreened_plasma_energy_over_polarisations_eV": 3.69, "polarisation_of_plasmon_and_onset": "across c", "lowest_plasmon_eV": 17.51, "interband_onset_eV": null, "reflectance_percent": {"450 nm": 45, "550 nm": 48, "633 nm": 54, "650 nm": 55}, "permittivity_at_633_nm": {"ε1": -3.9, "ε2": 12}, "interband_ε2": {"0.5 eV": 89, "0.75 eV": 41, "1 eV": 23, "1.25 eV": 18, "1.5 eV": 15, "2 eV": 11, "3 eV": 8.9, "5 eV": 11}, "plasmonic_quality_−ε1/ε2_at_633_nm": 0.34, "colour_CIELAB": {"L*": 75, "a*": 3, "b*": 5, "C*": 6}, "sunlight_absorbed_by_an_opaque_piece_percent": 38, "daylight_through_a_10_nm_film_percent": 37, "width_of_hyperbolic_range_eV": 0.0, "absorption_of_a_small_sphere_in_water_um2_per_um3": {"400 to 700 nm": 23, "700 to 1350 nm": 6.3}, "mean_interband_ε2_from_800_to_2500_nm": 31}, "structure": {"cell": {"a": 2.866, "c": 13.96}, "sites": [["Ni", "1a", 0, 0, 0], ["Ni", "1d", 0.5, 0.5, 0.5], ["Ni", "2g", 0, 0, 0.2048], ["Ni", "2g", 0, 0, 0.4042], ["Al", "2h", 0.5, 0.5, 0.1025], ["Al", "2h", 0.5, 0.5, 0.3089]], "relaxed_in": "r²SCAN", "starting_structure": "a calculated one from the Materials Project"}, "ground_state": {"method": "r²SCAN", "program": "dft", "energy_above_hull_meV_per_atom": 59, "magnetic_order": "ferromagnetic", "kind_of_order_is_decided_in_this_method": false}, "notes_on_the_results": {"notes": ["The free electrons' plasma energy is 4.95 eV (5.5 across c and 3.7 along c). The plasmon is given for light polarised across c, where the crystal conducts best. That polarisation's ε₁ first rises through zero at 3.10 eV, but with an ε₂ of 8.2 that is too damped to count as a plasmon. The lowest zero that is sharp, or has little loss, is the plasmon at 17.51 eV.", "Up to 8 eV, the mean ε₂ of the transitions between bands has a local peak of 12 at 4.8 eV. For light polarised across c, the ε₂ of the transitions between bands is already over 1 at 0.3 eV, the lowest energy that is looked at, so no onset is given. A clear window, in which it stays under 1 just above the plasmon, is looked for only where the plasmon lies under 5 eV.", "At 633 nm, depending on the polarisation, it reflects 56% across c and 49% along c, a contrast of 7 points.", "Between 0.5 and 5 eV, a small sphere of it in water absorbs with its most prominent peak at 3.62 eV, where its cross-section for each volume is 40 μm² per μm³ and ε is 0.80 + 6.6i. The sphere's plasmon needs ε₁ near −3.5 and a small ε₂.", "From 4.89 eV to 5.66 eV, ε₁ is negative for one polarisation and positive for another, and that is the widest of several such stretches. But to count as hyperbolic it has to be larger in size than ε₂ in both, and no such range is 0.05 eV wide. Within that stretch it comes nearest at 4.92 eV, where ε is 0.73 + 10i across c and −1.3 + 14i along c.", "The remaining notes are on the crystal's structure and ground state.", "The magnetic order is undecided, since the lowest states are too close to rank with confidence."]}, "run_times": {"this_property": ["r²SCAN single point with independent-particle optics (10 atoms, 784 k-points, 131 bands, k·p interpolation between the k-points, spin-polarised): 6.9 min on 4 vCPUs (Intel Xeon)."]}}